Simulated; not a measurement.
{"formula": "La3AuSiS7", "space_group": "P6_3", "property": "spin–orbit splittings at the band edges", "method": {"name": "r²SCAN with spin–orbit coupling", "program": "dft", "known_error": "In our tests on 11 semiconductors with no atom heavier than tellurium, r²SCAN's split-off energies were typically 5% under the measured ones (in Carrier and Wei, arXiv:cond-mat/0403409), while its gaps are usually too narrow, and its spin splittings have had only one test against measurement (Sakano et al., arXiv:1205.3005)."}, "notes": ["The bands, and so the gap, were made self-consistent with spin–orbit coupling, with no atom moved.", "Coordinates of k are in the reciprocal axes of the conventional cell.", "The remaining notes are on the crystal's structure and ground state.", "The gap in r²SCAN is typically 20 to 30% too narrow, by our tests.", "With spin–orbit coupling a gap in r²SCAN is usually too narrow, so it needn't be nearer the real one than the gap without."], "structure": {"cell": {"a": 10.446, "c": 5.874}, "sites": [["La", "6c", 0.1219, 0.3585, 0], ["Au", "2a", 0, 0, 0.0223], ["Si", "2b", "1/3", "2/3", 0.4115], ["S", "2b", "1/3", "2/3", 0.7702], ["S", "6c", 0.0879, 0.2636, 0.512], ["S", "6c", 0.1183, 0.5915, 0.2712]], "relaxed_in": "r²SCAN", "starting_structure": "a guess, made by putting other elements into another crystal's structure, and relaxing or resizing it with learned potentials"}, "values": {"r²SCAN_gap_without_the_coupling_eV": 1.99, "r²SCAN_gap_with_the_coupling_eV": 1.87, "valence_top_at": "near k = (0.17, 0.33, 0)", "conduction_bottom_at": "K", "valence_spin_splitting_meV": 9, "conduction_spin_splitting_meV": 0}, "ground_state": {"method": "r²SCAN", "program": "dft", "energy_above_hull_meV_per_atom": 0, "magnetic_order": "none"}, "notes_on_the_results": {"notes": ["Without the coupling, the valence edge at K has three levels within 300 meV. With it, the second pair of levels there lies 346 meV lower than the first, and the third 437 meV lower. The closest fit to one threefold level has a split-off energy of 283 meV, with the reverse of the coupling's sign in p orbitals. That doesn't count as a value, since levels so far apart may be unrelated, and fit by chance.", "Without the coupling, the conduction edge isn't a threefold level that lies clear of the other bands, so it gets no split-off energy.", "Spins at the valence edge: the band's two branches lie 9.2 meV apart. The edge lies 0.116 Å⁻¹ from M, where time reversal makes them meet, and 5.2 meV higher than the band there. The mean of the two branches is higher at the edge too, and without the coupling the edge already lies 0.20 Å⁻¹ from M. So it has been moved by something besides the splitting, and no linear coefficient describes it. Close to M the band's branches part by 2αk, with α of 0.06 eV Å roughly along [2 1 0] and under 0.05 across it, which doesn't count as the edge's.", "Spins at the conduction edge: the band's two branches lie within 1 meV of each other. The edge is a valley away from the k-points at which time reversal makes them meet, so it has no linear coefficient."]}, "run_times": {"this_property": ["r²SCAN+SOC single point with band energies (24 atoms, 36 k-points, with a search for the band edges over many further k-points): 2.5 min on 16 vCPUs (AMD EPYC)."]}}